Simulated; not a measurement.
{"formula": "Y6ZnGa2", "space_group": "Immm", "property": "electric field gradients and quadrupole couplings", "method": {"name": "r²SCAN", "program": "dft", "known_error": "In our tests on 74 crystals, 83 quadrupole couplings of various elements lay typically 10% from the measured ones, and within 25% four times in five, though small ones can be far off."}, "notes": ["The gradients are for atoms at rest. Vzz is the tensor's principal value of largest size. A coupling is the size of eQVzz/h, for the isotope's tabulated quadrupole moment Q (Stone, IAEA, INDC(NDS)-0833, 2021). A site's number counts its element's sites in the structure's order."], "caution": "Some of these results are doubtful; see the notes after them.", "structure": {"cell": {"a": 9.67, "b": 9.625, "c": 10.433}, "sites": [["Y", "8l", 0, 0.2986, 0.3238], ["Y", "8m", 0.1943, 0, 0.2439], ["Y", "8n", 0.1781, 0.2719, 0], ["Zn", "2a", 0, 0, 0], ["Zn", "2c", 0.5, 0.5, 0], ["Ga", "4e", 0.3493, 0, 0], ["Ga", "4j", 0.5, 0, 0.3797]], "relaxed_in": "r²SCAN", "starting_structure": "a calculated one from the Alexandria database"}, "values": {"sites": {"Y1": {"Vzz_1e21_V_per_m2": -2.51, "asymmetry": 0.93}, "Y2": {"Vzz_1e21_V_per_m2": 5.79, "asymmetry": 0.96}, "Y3": {"Vzz_1e21_V_per_m2": -7.0, "asymmetry": 0.69}, "Zn1": {"Vzz_1e21_V_per_m2": 1.03, "asymmetry": 0.37, "isotope": "67Zn", "quadrupole_coupling_size_MHz": 3.04, "highest_NQR_line_MHz": 0.888}, "Zn2": {"Vzz_1e21_V_per_m2": -1.36, "asymmetry": 0.3, "isotope": "67Zn", "quadrupole_coupling_size_MHz": 4.02, "highest_NQR_line_MHz": 1.19}, "Ga1": {"Vzz_1e21_V_per_m2": 8.62, "asymmetry": 0.17, "Vzz_axis": "along a (towards a neighbouring Ga)", "isotope": "69Ga", "quadrupole_coupling_size_MHz": 35.6, "highest_NQR_line_MHz": 17.9}, "Ga2": {"Vzz_1e21_V_per_m2": -2.15, "asymmetry": 0.27, "Vzz_axis": "along b", "isotope": "69Ga", "quadrupole_coupling_size_MHz": 8.89, "highest_NQR_line_MHz": 4.5}}}, "ground_state": {"method": "r²SCAN", "program": "dft", "energy_above_hull_meV_per_atom": 24, "magnetic_order": "none"}, "notes_on_the_results": {"notes": ["By Löwdin's projections, Ga1's p orbital along the axis of Vzz holds 0.82 electrons, and the two across it 1.00 each on average; Ga2's p orbital along the axis of Vzz holds 0.99 electrons, and the two across it 0.91 each on average. These counts move charge from anions to cations, so they compare only between sites with like neighbours, and to about 0.03 electron. In our tests an imbalance of under 0.2 electron followed the gradient poorly.", "At Y1, Y2, Y3, Zn1 and Zn2, a coarser mesh of k-points may change the gradient by up to a quarter, or by 0.04 × 10²¹ V/m² where it is small.", "Where the asymmetry is near 1, Vzz's sign and axis say little."]}, "run_times": {"this_property": ["r²SCAN single point with electric field gradients, 2 runs (18 atoms): 13 s (192 k-points) and 37 s (384 k-points) on 16 vCPUs (AMD EPYC).", "r²SCAN single point (18 atoms, 192 k-points): 18 s on 16 vCPUs (AMD EPYC).", "Together these used 18 vCPU-minutes."]}}